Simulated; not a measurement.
{"formula": "ScHfGe2", "space_group": "Amm2", "property": "electric field gradients and quadrupole couplings", "method": {"name": "r²SCAN", "program": "dft", "known_error": "In our tests on 74 crystals, 83 quadrupole couplings of various elements lay typically 10% from the measured ones, and within 25% four times in five, though small ones can be far off."}, "notes": ["The gradients are for atoms at rest. Vzz is the tensor's principal value of largest size. A coupling is the size of eQVzz/h, for the isotope's tabulated quadrupole moment Q (Stone, IAEA, INDC(NDS)-0833, 2021). A site's number counts its element's sites in the structure's order.", "Spin–orbit coupling is left out, which can move the gradients at and beside Hf. In our tests it moved some heavy elements' by next to nothing, and Bi's in Bi₂Se₃ by over half."], "caution": "Some of these results are doubtful; see the notes after them.", "structure": {"cell": {"a": 3.825, "b": 3.858, "c": 10.044}, "sites": [["Sc", "2a", 0, 0, 0], ["Hf", "2b", 0.5, 0, 0.2731], ["Ge", "2a", 0, 0, 0.7308], ["Ge", "2b", 0.5, 0, 0.5452]], "relaxed_in": "r²SCAN", "starting_structure": "a calculated one from the Alexandria database"}, "values": {"sites": {"Sc": {"Vzz_1e21_V_per_m2": -0.27, "asymmetry": 0.03, "Vzz_axis": "along a", "isotope": "45Sc", "quadrupole_coupling_size_MHz": 1.46, "highest_NQR_line_MHz": 0.313}, "Hf": {"Vzz_1e21_V_per_m2": 1.45, "asymmetry": 0.46, "isotope": "177Hf", "quadrupole_coupling_size_MHz": 118, "highest_NQR_line_MHz": 24.7}, "Ge1": {"Vzz_1e21_V_per_m2": -7.77, "asymmetry": 0.82, "isotope": "73Ge", "quadrupole_coupling_size_MHz": 36.8, "highest_NQR_line_MHz": 5.79}, "Ge2": {"Vzz_1e21_V_per_m2": -6.96, "asymmetry": 0.39, "isotope": "73Ge", "quadrupole_coupling_size_MHz": 33.0, "highest_NQR_line_MHz": 5.43}}}, "ground_state": {"method": "r²SCAN", "program": "dft", "energy_above_hull_meV_per_atom": 6, "magnetic_order": "none"}, "notes_on_the_results": {"notes": ["At Hf, Ge1 and Ge2, a coarser mesh of k-points may change the gradient by up to a quarter, or by 0.04 × 10²¹ V/m² where it is small.", "Where the asymmetry is near 1, Vzz's sign and axis say little."]}, "run_times": {"this_property": ["r²SCAN single point with electric field gradients, 2 runs (4 atoms): 23 s (5,400 k-points) and 38 s (13,440 k-points) on 16 vCPUs (AMD EPYC)."]}}